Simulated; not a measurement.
{"material": "amorphous Zr₀.₉Hf₀.₁O₂ on SiGe", "family": "amorphous insulators on silicon, germanium and other cubic channels", "design": {"channel": "SiGe", "host": "Zr", "guest": "Hf", "share": 0.1, "nitrogen": 0}, "what": "one periodic stack of amorphous Zr₀.₉Hf₀.₁O₂ and SiGe(001), with two interfaces", "formula": "Hf4Zr35Ge44O94Si44", "method": "A stack is periodic, with two abrupt interfaces on SiGe(001), and has no native oxide, interlayer, hydrogen or fixed charge. The insulator has just enough extra anions to take the electrons of the faces' cut bonds. The channel is an unstrained, ordered cell of eight atoms, and not a random alloy. The insulator was melted and quenched between the faces by the learned potential PET-MAD, with every mass set to 25 u, under restraints that keep the channel whole, its back bonds free of anions, the anions apart and the film unpolarised. Then r²SCAN relaxed it for up to about eight steps at one k-point, with the channel's inner planes held, and lined up the two sides by the potentials at their atoms. The insulator's edges are medians over 6 cells of the glass alone, which PET-MAD quenched and r²SCAN relaxed. They are from PBE0 with 1/ε∞ of exact exchange, in one snapshot of PET-MAD's zero-point and 300 K vibrations. The channel's edges are HSE06's at r²SCAN's lattice, with the valence edge raised as spin–orbit coupling raises r²SCAN's. The code is our DFT code, but for the channel's lattice and spin–orbit shift and the glass's ε∞, which are VASP's.", "check_against_measurements": {"summary": "This method failed its check, against internal photoemission from one group on 12 channels and photoemission from seven groups on silicon. Between channels, a change in the insulator's conduction edge over the channel's valence edge was 0.68 eV off (root mean square), where 0.5 was allowed and predicting no change gives 0.70. A change of insulator was 0.69 eV off for electrons, against 0.64, and 0.87 for holes, against 0.92. Without silica, both were about twice as far off as predicting no change. Against internal photoemission, the conduction edges of insulators other than silica lay 0.5 eV too low on silicon, on average, and 0.5 eV too high on germanium. Barriers for holes were 0.7 eV too high on average, and Al₂O₃'s and HfO₂'s on silicon 0.9 to 2.3 eV too high. Nine of the alloy channels weren't compared, SiGe among them. The channel's gap, which the barrier for electrons subtracts, is unchecked, as are the density, the permittivity and the bonds.", "properties": {}}, "caveats": ["The potential feels no long-range field, and it sets where the ions near the interface end up, and so the interface's dipole. Melting eight pairs again in r²SCAN moved their mean barriers by up to 0.7 eV, and the standard errors leave that out.", "A stack has a gap if r²SCAN gives it over 0.3 eV at its one k-point. The others are averaged in, and the mean is unsound if they are the majority.", "By our own rule, a cell is partly crystallised if its cations' strongest Bragg peak is over half a perfect crystal's. Glassy ones have 0.15 to 0.4 of it, and some lie between.", "The hybrid's gaps of these glasses can miss those of real films by about 2 eV either way. Silica's is 9.9 eV against a measured 8.9 (Afanas'ev and Stesmans, 2000)."], "this_stack": {"electron_barrier_ev": 1.582, "hole_barrier_ev": 3.113, "r2scan_gap_at_one_k_point_ev": 1.043}, "mean_of_all_stacks": {"electron_barrier_ev": 1.624, "hole_barrier_ev": 3.071, "percent_with_a_gap": 100.0}, "partly_crystallised": false, "strongest_bragg_peak_of_the_cations": 0.258, "mean_atom_of_the_channel_faces": {"bonds_to_insulator_anions": 2.0, "bonds_to_insulator_cations": 0.0, "bonds_along_the_face": 0.0, "share_with_under_four_bonds": 0.0}, "largest_force_left_ev_angstrom": 0.037, "quench_ps": 13.8, "structure_from_learned_potential": {"lattice_angstrom": [[11.106, 0.0, 0.0], [0.0, 11.106, 0.0], [0.0, 0.0, 30.344]], "sites_fractional": [["Si", 0.9679, 0.9737, 0.4737], ["Ge", 0.2617, 0.2676, 0.4489], ["Si", 0.0359, 0.5043, 0.4577], ["Ge", 0.2212, 0.7281, 0.4526], ["Si", 0.5261, 0.0175, 0.4613], ["Ge", 0.7269, 0.2342, 0.4569], ["Si", 0.469, 0.469, 0.4553], ["Ge", 0.7492, 0.7646, 0.4609], ["Si", 0.1242, 0.3798, 0.4049], ["Ge", 0.3828, 0.1157, 0.413], ["Si", 0.1029, 0.8787, 0.4166], ["Ge", 0.3772, 0.6214, 0.411], ["Si", 0.6128, 0.371, 0.4105], ["Ge", 0.8844, 0.1193, 0.4186], ["Si", 0.619, 0.8791, 0.4124], ["Ge", 0.8781, 0.6167, 0.4182], ["Si", 0.9997, 0.245, 0.3671], ["Ge", 0.2411, 0.9966, 0.3694], ["Si", 0.995, 0.7472, 0.3684], ["Ge", 0.2504, 0.5043, 0.3628], ["Si", 0.499, 0.2438, 0.3652], ["Ge", 0.7513, 0.0027, 0.3681], ["Si", 0.5025, 0.7496, 0.367], ["Ge", 0.7459, 0.5005, 0.3686], ["Si", 0.1223, 0.125, 0.3203], ["Ge", 0.3778, 0.375, 0.3203], ["Si", 0.1223, 0.625, 0.3203], ["Ge", 0.3778, 0.875, 0.3203], ["Si", 0.6223, 0.125, 0.3203], ["Ge", 0.8778, 0.375, 0.3203], ["Si", 0.6223, 0.625, 0.3203], ["Ge", 0.8778, 0.875, 0.3203], ["Si", 0.0027, 0.0, 0.2745], ["Ge", 0.2472, 0.25, 0.2745], ["Si", 0.0027, 0.5, 0.2745], ["Ge", 0.2472, 0.75, 0.2745], ["Si", 0.5027, 0.0, 0.2745], ["Ge", 0.7472, 0.25, 0.2745], ["Si", 0.5027, 0.5, 0.2745], ["Ge", 0.7472, 0.75, 0.2745], ["Si", 0.1223, 0.375, 0.2288], ["Ge", 0.3778, 0.125, 0.2288], ["Si", 0.1223, 0.875, 0.2288], ["Ge", 0.3778, 0.625, 0.2288], ["Si", 0.6223, 0.375, 0.2288], ["Ge", 0.8778, 0.125, 0.2288], ["Si", 0.6223, 0.875, 0.2288], ["Ge", 0.8778, 0.625, 0.2288], ["Si", 0.0027, 0.25, 0.183], ["Ge", 0.2472, 0.0, 0.183], ["Si", 0.0027, 0.75, 0.183], ["Ge", 0.2472, 0.5, 0.183], ["Si", 0.5027, 0.25, 0.183], ["Ge", 0.7472, 0.0, 0.183], ["Si", 0.5027, 0.75, 0.183], ["Ge", 0.7472, 0.5, 0.183], ["Si", 0.1223, 0.125, 0.1373], ["Ge", 0.3778, 0.375, 0.1373], ["Si", 0.1223, 0.625, 0.1373], ["Ge", 0.3778, 0.875, 0.1373], ["Si", 0.6223, 0.125, 0.1373], ["Ge", 0.8778, 0.375, 0.1373], ["Si", 0.6223, 0.625, 0.1373], ["Ge", 0.8778, 0.875, 0.1373], ["Si", 0.0103, 0.9988, 0.0898], ["Ge", 0.2486, 0.2479, 0.093], ["Si", 0.9999, 0.5076, 0.0924], ["Ge", 0.2531, 0.7497, 0.0882], ["Si", 0.5131, 0.9962, 0.0928], ["Ge", 0.7525, 0.2426, 0.089], ["Si", 0.5094, 0.5026, 0.0894], ["Ge", 0.7524, 0.7416, 0.0894], ["Si", 0.1292, 0.3878, 0.0519], ["Ge", 0.3929, 0.1297, 0.052], ["Si", 0.1398, 0.8875, 0.0415], ["Ge", 0.4003, 0.6397, 0.0408], ["Si", 0.6357, 0.3792, 0.0441], ["Ge", 0.894, 0.1234, 0.0416], ["Si", 0.639, 0.879, 0.0454], ["Ge", 0.8864, 0.624, 0.0396], ["Si", 0.0089, 0.2761, 0.0047], ["Ge", 0.2963, 0.0119, 0.9953], ["Si", 0.0133, 0.7634, 0.9993], ["Ge", 0.2777, 0.4858, 0.0033], ["Si", 0.4946, 0.2662, 0.0061], ["Ge", 0.7976, 0.9626, 0.9952], ["Si", 0.5028, 0.794, 0.9956], ["Ge", 0.784, 0.4622, 0.9897], ["Zr", 0.95, 0.9545, 0.5875], ["Zr", 0.1541, 0.0953, 0.858], ["Hf", 0.048, 0.0929, 0.7623], ["O", 0.3202, 0.7426, 0.9048], ["O", 0.1864, 0.4367, 0.7723], ["O", 0.4775, 0.9568, 0.5058], ["O", 0.8339, 0.5529, 0.5242], ["O", 0.8396, 0.8804, 0.724], ["O", 0.2828, 0.0532, 0.5625], ["O", 0.6594, 0.0323, 0.7616], ["O", 0.7478, 0.9672, 0.9399], ["O", 0.7302, 0.6729, 0.6839], ["O", 0.0447, 0.199, 0.8169], ["Zr", 0.377, 0.0861, 0.793], ["Zr", 0.5358, 0.9188, 0.7347], ["Hf", 0.7975, 0.0523, 0.7128], ["Zr", 0.1182, 0.8262, 0.786], ["O", 0.4249, 0.2838, 0.7631], ["O", 0.7749, 0.8782, 0.5853], ["O", 0.1123, 0.5536, 0.8511], ["Zr", 0.8144, 0.7178, 0.7459], ["O", 0.7763, 0.2422, 0.6969], ["Zr", 0.3911, 0.1353, 0.609], ["O", 0.0306, 0.8669, 0.638], ["Zr", 0.524, 0.133, 0.9053], ["O", 0.7501, 0.2941, 0.8064], ["O", 0.4487, 0.5944, 0.7613], ["O", 0.2216, 0.555, 0.5889], ["Zr", 0.283, 0.5877, 0.79], ["O", 0.0651, 0.0907, 0.6129], ["O", 0.0036, 0.2891, 0.5796], ["O", 0.4655, 0.9519, 0.6093], ["O", 0.6847, 0.7319, 0.515], ["O", 0.0067, 0.0265, 0.523], ["Zr", 0.5962, 0.6072, 0.8087], ["Zr", 0.8794, 0.3909, 0.5421], ["Zr", 0.7959, 0.3651, 0.7484], ["O", 0.8618, 0.8731, 0.4823], ["O", 0.2427, 0.811, 0.5964], ["O", 0.053, 0.7622, 0.8787], ["O", 0.1471, 0.6589, 0.752], ["Zr", 0.328, 0.2483, 0.7081], ["O", 0.231, 0.482, 0.9452], ["O", 0.9579, 0.7381, 0.7944], ["O", 0.5948, 0.4474, 0.8454], ["O", 0.1191, 0.231, 0.9747], ["Zr", 0.5668, 0.6087, 0.7038], ["O", 0.0827, 0.926, 0.7323], ["O", 0.8647, 0.1122, 0.7713], ["O", 0.7749, 0.6219, 0.8127], ["O", 0.9063, 0.3567, 0.9805], ["Zr", 0.5656, 0.6109, 0.5538], ["Zr", 0.6538, 0.9956, 0.614], ["O", 0.2366, 0.3993, 0.6818], ["O", 0.9783, 0.1063, 0.6939], ["O", 0.1436, 0.2873, 0.8844], ["O", 0.1786, 0.1839, 0.7326], ["O", 0.9091, 0.4432, 0.8571], ["O", 0.2698, 0.759, 0.8171], ["O", 0.827, 0.7452, 0.89], ["O", 0.9649, 0.399, 0.7674], ["O", 0.0499, 0.0335, 0.9073], ["Zr", 0.3815, 0.774, 0.642], ["O", 0.3793, 0.3524, 0.9889], ["O", 0.3221, 0.0114, 0.8634], ["O", 0.4447, 0.2907, 0.6527], ["O", 0.9618, 0.3945, 0.6725], ["O", 0.368, 0.3737, 0.4722], ["O", 0.694, 0.2048, 0.8856], ["Zr", 0.147, 0.1867, 0.5562], ["Zr", 0.6081, 0.3416, 0.622], ["O", 0.7356, 0.4616, 0.9337], ["O", 0.7919, 0.3622, 0.6082], ["O", 0.0093, 0.4089, 0.4963], ["Zr", 0.1412, 0.9824, 0.6709], ["O", 0.6483, 0.461, 0.6687], ["O", 0.6252, 0.1179, 0.4748], ["O", 0.8237, 0.084, 0.6219], ["O", 0.2837, 0.1092, 0.6588], ["O", 0.9326, 0.5983, 0.6053], ["O", 0.5861, 0.7512, 0.9546], ["O", 0.6309, 0.7435, 0.7585], ["O", 0.6701, 0.5, 0.7516], ["O", 0.9913, 0.7879, 0.5601], ["O", 0.7685, 0.2887, 0.5097], ["O", 0.9084, 0.577, 0.7152], ["O", 0.4168, 0.5919, 0.6575], ["Zr", 0.9311, 0.2327, 0.6416], ["O", 0.4212, 0.0613, 0.7284], ["O", 0.4013, 0.892, 0.9818], ["Zr", 0.1804, 0.6443, 0.908], ["O", 0.0212, 0.9601, 0.8258], ["O", 0.5291, 0.15, 0.8315], ["Zr", 0.3538, 0.8827, 0.5472], ["Zr", 0.6678, 0.8306, 0.9027], ["O", 0.5822, 0.1626, 0.5993], ["Zr", 0.7416, 0.3778, 0.8749], ["O", 0.2793, 0.2818, 0.5873], ["Hf", 0.8304, 0.702, 0.5596], ["Zr", 0.3211, 0.4503, 0.6237], ["Zr", 0.1028, 0.6879, 0.6083], ["Zr", 0.9394, 0.9136, 0.8838], ["O", 0.3553, 0.495, 0.8401], ["O", 0.5309, 0.5344, 0.4963], ["O", 0.776, 0.9667, 0.8539], ["O", 0.5584, 0.1898, 0.9673], ["Zr", 0.0746, 0.3774, 0.8245], ["O", 0.2738, 0.8639, 0.6809], ["O", 0.4576, 0.7377, 0.574], ["O", 0.5316, 0.952, 0.8933], ["O", 0.1833, 0.2094, 0.4943], ["O", 0.125, 0.6113, 0.4743], ["O", 0.9187, 0.8578, 0.9762], ["O", 0.4178, 0.2805, 0.8964], ["Hf", 0.083, 0.5015, 0.7155], ["Zr", 0.3991, 0.8483, 0.8587], ["O", 0.2053, 0.0136, 0.7933], ["O", 0.121, 0.6185, 0.6667], ["Zr", 0.2542, 0.2849, 0.9344], ["O", 0.2865, 0.2228, 0.826], ["O", 0.3155, 0.108, 0.9471], ["Zr", 0.8234, 0.5348, 0.6533], ["O", 0.6455, 0.9934, 0.6777], ["O", 0.7012, 0.6184, 0.5975], ["O", 0.272, 0.7965, 0.5012], ["O", 0.5591, 0.737, 0.8549], ["O", 0.5136, 0.7885, 0.6872], ["Zr", 0.9282, 0.6359, 0.8493], ["O", 0.5033, 0.4512, 0.587], ["Zr", 0.7195, 0.11, 0.8188], ["O", 0.0923, 0.6868, 0.9645], ["O", 0.4536, 0.9118, 0.7949], ["Zr", 0.4301, 0.3364, 0.8301]]}, "structure_after_r2scan": {"lattice_angstrom": [[11.106, 0.0, 0.0], [0.0, 11.106, 0.0], [0.0, 0.0, 30.344]], "sites_fractional": [["Si", 0.9604, 0.976, 0.4723], ["Ge", 0.2576, 0.2714, 0.4478], ["Si", 0.0267, 0.5021, 0.4556], ["Ge", 0.2124, 0.7236, 0.4527], ["Si", 0.5184, 0.0185, 0.4604], ["Ge", 0.7161, 0.236, 0.4563], ["Si", 0.4649, 0.4687, 0.4533], ["Ge", 0.7453, 0.7668, 0.4597], ["Si", 0.1207, 0.3802, 0.4039], ["Ge", 0.3768, 0.1181, 0.4129], ["Si", 0.0987, 0.8762, 0.4171], ["Ge", 0.3724, 0.6242, 0.4114], ["Si", 0.6076, 0.3698, 0.4091], ["Ge", 0.8786, 0.1249, 0.4195], ["Si", 0.6142, 0.8792, 0.4125], ["Ge", 0.8714, 0.6182, 0.4183], ["Si", 0.9977, 0.2443, 0.3665], ["Ge", 0.2388, 0.9941, 0.369], ["Si", 0.992, 0.746, 0.3681], ["Ge", 0.2495, 0.5034, 0.3624], ["Si", 0.4955, 0.2417, 0.3642], ["Ge", 0.7495, 0.0018, 0.3682], ["Si", 0.5003, 0.7491, 0.3666], ["Ge", 0.7437, 0.4984, 0.3679], ["Si", 0.1223, 0.125, 0.3203], ["Ge", 0.3778, 0.375, 0.3203], ["Si", 0.1223, 0.625, 0.3203], ["Ge", 0.3778, 0.875, 0.3203], ["Si", 0.6223, 0.125, 0.3203], ["Ge", 0.8778, 0.375, 0.3203], ["Si", 0.6223, 0.625, 0.3203], ["Ge", 0.8778, 0.875, 0.3203], ["Si", 0.0027, 0.0, 0.2745], ["Ge", 0.2472, 0.25, 0.2745], ["Si", 0.0027, 0.5, 0.2745], ["Ge", 0.2472, 0.75, 0.2745], ["Si", 0.5027, 0.0, 0.2745], ["Ge", 0.7472, 0.25, 0.2745], ["Si", 0.5027, 0.5, 0.2745], ["Ge", 0.7472, 0.75, 0.2745], ["Si", 0.1223, 0.375, 0.2288], ["Ge", 0.3778, 0.125, 0.2288], ["Si", 0.1223, 0.875, 0.2288], ["Ge", 0.3778, 0.625, 0.2288], ["Si", 0.6223, 0.375, 0.2288], ["Ge", 0.8778, 0.125, 0.2288], ["Si", 0.6223, 0.875, 0.2288], ["Ge", 0.8778, 0.625, 0.2288], ["Si", 0.0027, 0.25, 0.183], ["Ge", 0.2472, 0.0, 0.183], ["Si", 0.0027, 0.75, 0.183], ["Ge", 0.2472, 0.5, 0.183], ["Si", 0.5027, 0.25, 0.183], ["Ge", 0.7472, 0.0, 0.183], ["Si", 0.5027, 0.75, 0.183], ["Ge", 0.7472, 0.5, 0.183], ["Si", 0.1223, 0.125, 0.1373], ["Ge", 0.3778, 0.375, 0.1373], ["Si", 0.1223, 0.625, 0.1373], ["Ge", 0.3778, 0.875, 0.1373], ["Si", 0.6223, 0.125, 0.1373], ["Ge", 0.8778, 0.375, 0.1373], ["Si", 0.6223, 0.625, 0.1373], ["Ge", 0.8778, 0.875, 0.1373], ["Si", 0.0066, 0.0004, 0.0905], ["Ge", 0.2484, 0.248, 0.0938], ["Si", 0.9982, 0.5072, 0.0928], ["Ge", 0.251, 0.7508, 0.0888], ["Si", 0.5112, 0.9969, 0.0926], ["Ge", 0.7496, 0.2427, 0.0888], ["Si", 0.5081, 0.5029, 0.0888], ["Ge", 0.751, 0.7405, 0.0897], ["Si", 0.1234, 0.3822, 0.0532], ["Ge", 0.3902, 0.1303, 0.0514], ["Si", 0.1344, 0.8884, 0.043], ["Ge", 0.3916, 0.6365, 0.0404], ["Si", 0.6312, 0.3764, 0.0426], ["Ge", 0.8854, 0.1182, 0.0411], ["Si", 0.6315, 0.8727, 0.0454], ["Ge", 0.8819, 0.6206, 0.0395], ["Si", 0.0029, 0.2701, 0.0068], ["Ge", 0.2896, 0.0105, 0.9965], ["Si", 0.0109, 0.7607, 0.0023], ["Ge", 0.2675, 0.482, 0.005], ["Si", 0.4879, 0.266, 0.0043], ["Ge", 0.7894, 0.9523, 0.9953], ["Si", 0.4919, 0.79, 0.9961], ["Ge", 0.7814, 0.4566, 0.9888], ["Zr", 0.9337, 0.962, 0.5869], ["Zr", 0.1156, 0.0822, 0.8639], ["Hf", 0.0275, 0.1344, 0.7615], ["O", 0.2926, 0.7494, 0.901], ["O", 0.1652, 0.4481, 0.7717], ["O", 0.4622, 0.9604, 0.5045], ["O", 0.8523, 0.5672, 0.5245], ["O", 0.8197, 0.8691, 0.726], ["O", 0.2647, 0.0575, 0.5618], ["O", 0.6408, 0.0276, 0.7626], ["O", 0.7435, 0.9507, 0.9391], ["O", 0.7189, 0.6643, 0.6864], ["O", 0.0108, 0.1906, 0.8257], ["Zr", 0.3335, 0.1009, 0.7899], ["Zr", 0.5108, 0.9266, 0.735], ["Hf", 0.7858, 0.041, 0.7162], ["Zr", 0.0824, 0.8398, 0.7849], ["O", 0.409, 0.2941, 0.7622], ["O", 0.7579, 0.8835, 0.5863], ["O", 0.1231, 0.5436, 0.8511], ["Zr", 0.7862, 0.7062, 0.7499], ["O", 0.7626, 0.2466, 0.7031], ["Zr", 0.3732, 0.1429, 0.607], ["O", 0.014, 0.8789, 0.6389], ["Zr", 0.4861, 0.1325, 0.903], ["O", 0.7439, 0.2832, 0.8065], ["O", 0.4144, 0.6152, 0.7554], ["O", 0.1905, 0.5614, 0.5905], ["Zr", 0.2535, 0.6026, 0.7898], ["O", 0.0477, 0.0989, 0.6124], ["O", 0.9865, 0.2934, 0.5767], ["O", 0.4492, 0.9613, 0.6094], ["O", 0.6754, 0.7308, 0.5132], ["O", 0.9958, 0.0309, 0.5222], ["Zr", 0.5567, 0.5981, 0.8075], ["Zr", 0.8684, 0.3974, 0.5396], ["Zr", 0.7871, 0.3665, 0.7499], ["O", 0.8536, 0.8769, 0.4822], ["O", 0.2266, 0.8156, 0.597], ["O", 0.0145, 0.7327, 0.89], ["O", 0.1185, 0.6669, 0.7512], ["Zr", 0.3242, 0.2583, 0.7057], ["O", 0.2186, 0.4775, 0.947], ["O", 0.9327, 0.7325, 0.7965], ["O", 0.5862, 0.4359, 0.8456], ["O", 0.1121, 0.2175, 0.9778], ["Zr", 0.5428, 0.6117, 0.7037], ["O", 0.0586, 0.9506, 0.7327], ["O", 0.8521, 0.0859, 0.7755], ["O", 0.7444, 0.6142, 0.8141], ["O", 0.9057, 0.3537, 0.9809], ["Zr", 0.5452, 0.6171, 0.5507], ["Zr", 0.6381, 0.005, 0.614], ["O", 0.2194, 0.404, 0.6808], ["O", 0.9602, 0.1204, 0.6932], ["O", 0.1222, 0.2805, 0.8887], ["O", 0.1881, 0.1826, 0.736], ["O", 0.9017, 0.4389, 0.8512], ["O", 0.235, 0.7753, 0.8152], ["O", 0.7913, 0.7334, 0.8892], ["O", 0.9715, 0.3294, 0.7605], ["O", 0.0194, 0.0284, 0.9156], ["Zr", 0.3681, 0.7841, 0.6415], ["O", 0.3705, 0.3515, 0.9891], ["O", 0.298, 0.0276, 0.8623], ["O", 0.428, 0.3015, 0.649], ["O", 0.9506, 0.4012, 0.6672], ["O", 0.3632, 0.3764, 0.4719], ["O", 0.6691, 0.1968, 0.8828], ["Zr", 0.1304, 0.1898, 0.5533], ["Zr", 0.587, 0.3549, 0.6164], ["O", 0.7373, 0.4524, 0.9321], ["O", 0.7751, 0.3671, 0.6076], ["O", 0.9923, 0.4, 0.4915], ["Zr", 0.1254, 0.9932, 0.6722], ["O", 0.6232, 0.4636, 0.6663], ["O", 0.6198, 0.1161, 0.4751], ["O", 0.8067, 0.0936, 0.618], ["O", 0.2676, 0.1202, 0.6576], ["O", 0.9053, 0.6203, 0.6117], ["O", 0.5665, 0.7472, 0.9531], ["O", 0.6069, 0.7423, 0.7594], ["O", 0.6329, 0.4994, 0.7522], ["O", 0.9751, 0.7947, 0.5615], ["O", 0.7491, 0.3008, 0.5087], ["O", 0.8766, 0.5383, 0.7268], ["O", 0.3944, 0.601, 0.6554], ["Zr", 0.9153, 0.2369, 0.6391], ["O", 0.408, 0.0753, 0.7278], ["O", 0.3917, 0.8897, 0.9827], ["Zr", 0.1625, 0.6387, 0.9102], ["O", 0.0106, 0.9298, 0.8403], ["O", 0.4945, 0.1561, 0.8299], ["Zr", 0.3382, 0.8876, 0.5462], ["Zr", 0.6389, 0.8252, 0.8994], ["O", 0.5635, 0.1718, 0.5983], ["Zr", 0.7311, 0.3661, 0.8728], ["O", 0.259, 0.2885, 0.5855], ["Hf", 0.8135, 0.7078, 0.5608], ["Zr", 0.299, 0.4571, 0.6213], ["Zr", 0.0814, 0.7002, 0.6111], ["Zr", 0.9111, 0.8982, 0.8964], ["O", 0.381, 0.5176, 0.8299], ["O", 0.5326, 0.5301, 0.4943], ["O", 0.7571, 0.958, 0.856], ["O", 0.5426, 0.1933, 0.9628], ["Zr", 0.0773, 0.3651, 0.8264], ["O", 0.2585, 0.8739, 0.6814], ["O", 0.4433, 0.7475, 0.5736], ["O", 0.5065, 0.9536, 0.892], ["O", 0.1767, 0.2127, 0.4929], ["O", 0.12, 0.6034, 0.4742], ["O", 0.9144, 0.8481, 0.9752], ["O", 0.3888, 0.287, 0.8944], ["Hf", 0.0658, 0.4988, 0.7147], ["Zr", 0.3714, 0.8579, 0.8559], ["O", 0.1624, 0.0292, 0.7965], ["O", 0.0884, 0.6232, 0.6691], ["Zr", 0.2381, 0.2841, 0.9365], ["O", 0.2506, 0.2552, 0.8219], ["O", 0.3086, 0.1047, 0.9469], ["Zr", 0.8044, 0.5277, 0.654], ["O", 0.6346, 0.0003, 0.6778], ["O", 0.6807, 0.6061, 0.5927], ["O", 0.2608, 0.7925, 0.5019], ["O", 0.5274, 0.7425, 0.8515], ["O", 0.5018, 0.7957, 0.686], ["Zr", 0.8996, 0.6288, 0.8498], ["O", 0.4736, 0.4613, 0.5832], ["Zr", 0.7032, 0.1005, 0.8205], ["O", 0.0997, 0.6828, 0.9714], ["O", 0.4161, 0.9247, 0.7923], ["Zr", 0.4166, 0.3394, 0.8288]]}, "definitions": "The barrier for holes is the channel's valence edge less the insulator's, and that for electrons is the insulator's conduction edge less the channel's. By our own rule, the glass's valence edge passes over one filled level for every 20 anions, which in oxides usually puts it 0.2 to 0.7 eV under the highest, and with nitrogen can put it further. Its conduction edge passes over up to as many empty levels that are spread over fewer than ten atoms.", "run_times": ["r²SCAN and HSE06 on the channel's crystal in our DFT code (8 atoms): 40 s on 16 vCPUs (AMD EPYC).", "melt, quench and vibrations of the glass with PET-MAD, 6 runs (99 atoms): 2,124 to 2,845 s each on 4 vCPUs (AMD EPYC).", "r²SCAN relaxation of the glass in our DFT code, 6 runs (99 atoms): 138 to 307 s each on 16 vCPUs (AMD EPYC).", "levels of the glass in our DFT code, once with HSE06 and twice with dielectric-dependent PBE0, 6 runs (99 atoms): 221 to 571 s each on 16 vCPUs (AMD EPYC, Intel Xeon).", "melt and quench of the insulator on the channel with PET-MAD, 10 runs (221 atoms): 584 to 1,356 s each on 16 vCPUs (AMD EPYC, Intel Xeon).", "r²SCAN relaxation of the stack in our DFT code, 10 runs (221 atoms): 217 to 751 s each on 16 vCPUs (AMD EPYC, Intel Xeon)."]}